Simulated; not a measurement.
{"formula": "LiHg3", "space_group": "P6_3/mmc", "property": "surface energy and work function", "of": {"face": "(0 0 0 1)", "termination": "LiHg3, with LiHg3 at 2.41 Å beneath it as cut"}, "method": {"name": "r²SCAN on a slab", "program": "dft", "known_error": "In our r²SCAN tests, work functions were 0.2 eV too low on average and up to 0.7 (37 faces of 16 crystals), and five elements' mean surface energies within 21% of measurement; compounds' are untested."}, "notes": ["The surface stress is rough: in our test on one face of a metal, it went from 0.8 to 1.9 N/m with the mesh and the thickness.", "The cut breaks 16.8 Hg–Hg (3.07 Å) and 16.8 Li–Hg (3.01 Å) bonds per nm², for the two new faces together.", "The slab is bare and stoichiometric. A learned potential (PET-OMat) chose its cut and starting positions, from which r²SCAN relaxed it, with its middle held. A reconstruction may have been missed, and no other thickness was tried.", "The values leave out spin–orbit coupling."], "caution": "The crystal's structure or ground state is in some doubt; see the notes after the results.", "values": {"surface_energy_J_per_m2": 0.42, "work_function_eV": 3.88, "tensile_surface_stress_averaged_over_directions_N_per_m": 0.9, "outer_atoms_move_out_from_slab_middle_A": {"Li": -0.08, "Hg": 0.15}}, "structure": {"cell": {"a": 6.415, "c": 4.824}, "sites": [["Li", "2c", "1/3", "2/3", 0.25], ["Hg", "6h", 0.8285, 0.657, 0.25]], "relaxed_in": "r²SCAN", "starting_structure": "a calculated one from the Materials Project", "slab": {"atoms": 24, "thickness_A": 14.5, "surface_cell": {"a": 6.41, "b": 6.41, "gamma": 120.0}}}, "ground_state": {"method": "r²SCAN", "program": "dft", "energy_above_hull_meV_per_atom": 7, "magnetic_order": "none"}, "notes_on_the_results": {"notes": ["The remaining notes are on the crystal's structure and ground state.", "Learned potentials relaxed some other structures of this formula and put them higher, and DFT didn't calculate them, so one may still be lower."]}, "run_times": {"this_property": ["The learned potential PET-OMat, first guess at the structure, which DFT may not use (8 atoms): 17 s on 4 vCPUs (Intel Xeon).", "The learned potential PET-OMat, screening and relaxations of candidate slabs, 3 runs (at most 112 atoms): from 38 s (1 face) to 4.0 min (12 faces) on 16 vCPUs, summing to 5.3 min.", "r²SCAN relaxation in a fixed cell (24 atoms, 48 k-points, cell with vacuum, 5 steps): 30 s on 16 vCPUs (AMD EPYC).", "r²SCAN relaxation in a fixed cell (24 atoms, 48 k-points, cell with vacuum, 6 steps): 4 s on one H100 GPU.", "r²SCAN single point (24 atoms, 108 k-points, cell with vacuum): 22 s on 16 vCPUs (AMD EPYC).", "r²SCAN single point, 2 runs (8 atoms): 20 s (1,134 k-points) and 67 s (1,296 k-points) on 4 vCPUs (AMD EPYC).", "r²SCAN single point (24 atoms, 108 k-points, cell with vacuum): 4 s on one H100 GPU.", "r²SCAN relaxation in a fixed cell, 3 runs (24 atoms, 36 k-points, cell with vacuum): from 12 s to 53 s (both of those: 5 steps) on 16 vCPUs, summing to 1.7 min.", "r²SCAN single point, 3 runs (24 atoms, 81 k-points, cell with vacuum): 15 to 54 s each on 16 vCPUs (Intel Xeon), summing to 1.9 min.", "r²SCAN single point (8 atoms, 1,458 k-points): 45 s on 4 vCPUs (Intel Xeon).", "Together these used 2.8 vCPU-hours and 8 s of an H100.", "These runs were for 5 cuts of its faces together."]}}